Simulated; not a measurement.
{"material": "amorphous SiO₂/largely crystalline HfO₂ with an oxide layer of 75% Mg and 25% Ta", "family": "dipole layers between amorphous silica and largely crystalline hafnia", "design": {"dopant": "Mg", "codopant": "Ta", "share": 25}, "added_cations_1e14_per_cm2": {"Mg": 5.44, "Ta": 1.81}, "method": "Learned potentials made this structure. NEP89 quenched the two films, and PET-MAD relaxed them, and then, with every mass set to 25 u, melted the middle of the stack at 5000 K, held it at 3200 K for 4.5 ps, cooled it to 1400 K in 9 ps and then to 100 K, and relaxed it. r²SCAN at 500 eV (PAW, Γ point, dipole correction) then relaxed it for up to 12 steps, towards 0.12 eV/Å. Atoms tagged 0 stayed where the potentials put them, and those tagged 2 moved as one body. The undoped stacks' and crystalline oxides' values were calculated beforehand in the DFT code, with the same PAW files. A threshold shift is the vacuum step of a blank, which is the same stack with a layer of HfO₂, less this stack's.", "check_against_measurements": "This method missed its check: for six elements, differences between mean shifts were 0.32 V off, where 0.25 was allowed and predicting no change gives 0.44. That supports a large change's direction, and not its size. The other quantities are unchecked.", "limits": "There is no silicon channel, gate metal or fixed charge, and the layer was put at the interface by hand. The potentials have no explicit long-range electrostatics. PET-MAD's energies favour large dipoles more than r²SCAN's do, so it probably exaggerates differences between layers. The slab's free faces can set its gap. The melt's height is fixed by an assumed volume for each oxide, which the added thickness mostly repeats.", "note": "This is one small glass. Its step scatters from glass to glass by 0.6 to 1.2 V, depending on the layer, so only the mean of many is a prediction. A state's shares are as the DFT code divides it among the atoms, and another division would give other shares.", "zero_of_the_shifts": "The blank only adds HfO₂ to HfO₂, which should shift nothing, yet its vacuum step lies 0.26 ± 0.05 V from that of the stack with no layer, for an unknown cause. So the zero of these shifts is unsure by about that much, and those from the blank were mostly more negative than the measured ones.", "threshold_shift_of_all_cells_V": {"mean": -0.267, "standard_error": 0.081, "cells": 128, "mean_from_the_stack_with_no_layer": -0.003}, "r2SCAN": {"vacuum_step_hafnia_less_silica_eV": -1.435, "slab_gap_eV": 4.129, "highest_filled_state_shares": {"O": 0.95, "Si": 0.03, "Hf": 0.01, "Ta": 0.0, "Mg": 0.01}, "lowest_empty_state_shares": {"O": 0.39, "Si": 0.0, "Hf": 0.6, "Ta": 0.0, "Mg": 0.0}, "threshold_shift_V": -0.153, "largest_force_left_eV_per_angstrom": 0.104, "dopants": {"Mg": {"effective_coordination_number": 3.97, "oxygen_bond_angstrom": 2.038, "share_of_its_oxygens_on_Si": 0.35, "share_of_its_oxygens_on_Hf": 0.55}, "Ta": {"effective_coordination_number": 4.48, "oxygen_bond_angstrom": 1.922, "share_of_its_oxygens_on_Si": 0.27, "share_of_its_oxygens_on_Hf": 0.55}}, "Si_O_Si_bridges": 43, "oxygens_on_one_Si": 10, "O_O_bonds": 0}, "structure_from_the_learned_potentials": {"cell_angstrom": [10.5, 10.5, 29.0], "elements": "O Si O O Si O O O O O O O Si Si O O Si Si O O Si O O O O O O Si Si O Si Si O Si Si Si O Si O O O Si Si O O O O O Si Si O O Si Si O O O O O O Si O O O O Si O O O O Si O O O O Hf O O Hf O O O O O O O Hf O O O O O O Hf O O O O Hf O O O Hf Hf O O Hf Hf O O O O O O O O Hf O Hf O Hf Hf O Hf O Hf O Hf O Hf Hf O Hf O O Hf O Hf Hf O O Hf O Hf O O O Ta Mg Mg Ta O Mg Mg Mg O O O O O O O Mg", "tags": "1110101000100111000001001001111110110001010111110001001000010100101100101222221122111122212121221122121111222111111212221222212121112121222112111111111111111111111", "positions_angstrom": [[2.659, 5.365, 10.505], [1.184, 6.486, 14.045], [10.462, 1.344, 10.642], [10.174, 3.996, 5.488], [6.817, 1.353, 11.953], [6.128, 1.006, 5.965], [5.913, 1.11, 10.612], [4.032, 7.667, 8.589], [0.287, 7.834, 7.803], [8.171, 8.088, 8.153], [5.99, 7.82, 12.396], [9.475, 1.37, 5.879], [5.433, 10.312, 6.86], [3.134, 3.995, 9.795], [9.529, 9.282, 10.137], [9.228, 7.652, 16.416], [9.619, 8.668, 8.553], [2.504, 10.096, 7.121], [2.319, 4.42, 5.866], [2.261, 8.677, 6.319], [0.765, 8.012, 6.259], [7.046, 7.03, 10.234], [1.303, 0.606, 6.748], [10.314, 9.224, 5.648], [5.615, 5.372, 11.613], [5.412, 8.695, 6.542], [7.575, 3.194, 5.789], [2.225, 6.628, 11.386], [4.484, 8.374, 12.144], [4.509, 3.431, 10.423], [6.772, 6.503, 11.757], [9.157, 0.385, 10.46], [10.08, 4.027, 10.088], [4.936, 7.294, 7.285], [5.317, 3.808, 11.797], [0.437, 2.888, 10.908], [6.409, 2.52, 8.092], [6.594, 1.3, 9.153], [6.242, 6.45, 7.732], [1.935, 2.959, 10.239], [8.523, 5.543, 8.711], [9.388, 6.068, 16.178], [10.264, 0.127, 6.532], [8.182, 1.158, 9.407], [0.097, 3.3, 12.471], [4.221, 9.529, 13.239], [8.253, 0.578, 11.841], [1.601, 7.998, 14.345], [9.132, 2.937, 6.196], [0.816, 5.0, 6.12], [6.099, 10.469, 8.342], [1.947, 7.816, 10.301], [6.217, 2.586, 6.466], [9.75, 4.507, 8.585], [8.254, 4.941, 16.334], [9.269, 3.171, 7.8], [0.504, 5.069, 7.718], [4.152, 6.164, 6.408], [0.719, 6.55, 5.555], [4.215, 9.075, 10.705], [3.755, 4.588, 6.639], [4.599, 3.364, 13.117], [2.544, 9.824, 8.713], [3.454, 4.271, 8.202], [1.0, 6.321, 12.416], [7.463, 6.754, 8.725], [6.893, 3.038, 11.822], [6.108, 0.974, 13.339], [3.888, 0.28, 6.719], [4.923, 3.544, 6.14], [3.169, 8.611, 9.571], [9.679, 10.195, 7.995], [3.968, 9.553, 17.812], [2.988, 2.445, 21.492], [0.262, 2.437, 21.687], [4.392, 7.687, 21.983], [3.02, 0.688, 23.443], [8.272, 0.689, 23.444], [0.52, 4.004, 18.268], [9.363, 9.607, 17.881], [0.256, 5.934, 21.692], [8.266, 4.188, 23.458], [1.661, 7.412, 19.502], [1.839, 7.726, 16.971], [7.238, 9.207, 14.66], [10.048, 5.868, 17.81], [9.639, 4.184, 21.983], [3.016, 4.186, 23.453], [0.581, 0.682, 23.502], [10.29, 5.907, 14.8], [2.979, 5.931, 21.495], [2.21, 4.916, 17.541], [8.229, 5.932, 21.497], [8.268, 5.963, 19.41], [8.238, 2.448, 21.497], [0.262, 9.432, 21.684], [3.87, 0.652, 19.819], [1.715, 4.206, 19.843], [1.729, 2.436, 23.075], [8.268, 7.685, 23.448], [9.447, 7.737, 19.817], [5.827, 7.692, 23.512], [5.518, 4.111, 17.796], [0.19, 0.727, 17.464], [5.315, 0.852, 15.82], [9.497, 4.202, 19.852], [4.392, 4.188, 21.982], [6.98, 2.44, 23.08], [5.508, 9.436, 21.691], [1.419, 0.079, 16.062], [4.587, 8.6, 15.602], [7.801, 3.03, 14.395], [5.045, 4.091, 15.906], [4.576, 5.999, 17.739], [4.198, 7.663, 19.807], [0.577, 7.685, 23.507], [2.864, 9.212, 19.457], [5.832, 0.688, 23.505], [9.644, 7.683, 21.98], [5.825, 4.188, 23.511], [5.333, 0.566, 17.882], [4.398, 0.69, 21.979], [3.016, 7.685, 23.45], [6.976, 5.937, 23.083], [5.513, 2.44, 21.69], [3.032, 2.565, 19.442], [5.505, 5.94, 21.696], [7.946, 9.516, 19.33], [2.986, 9.435, 21.494], [3.017, 5.871, 19.247], [0.211, 7.993, 18.145], [1.141, 9.839, 18.693], [1.728, 9.432, 23.075], [7.041, 7.493, 19.089], [8.238, 9.435, 21.495], [8.076, 2.424, 19.373], [0.574, 4.184, 23.509], [9.649, 0.684, 21.977], [6.978, 9.437, 23.077], [9.248, 0.721, 19.872], [9.534, 2.522, 17.993], [1.724, 5.932, 23.079], [4.434, 2.417, 17.989], [2.575, 8.991, 15.743], [10.463, 3.337, 15.871], [4.286, 4.221, 19.771], [9.047, 0.916, 16.05], [5.601, 9.907, 14.57], [5.387, 7.866, 17.951], [5.605, 2.69, 14.605], [8.604, 2.793, 16.037], [8.011, 5.87, 12.502], [8.484, 4.034, 12.7], [8.309, 9.436, 16.197], [3.453, 5.254, 16.013], [6.707, 9.536, 17.598], [2.186, 5.293, 14.525], [7.031, 4.384, 19.199], [6.734, 0.802, 19.412], [1.512, 2.12, 18.235], [7.072, 2.588, 17.362], [3.454, 7.135, 12.314], [0.884, 3.807, 14.212]]}, "structure_after_r2SCAN": {"cell_angstrom": [10.5, 10.5, 29.0], "elements": "O Si O O Si O O O O O O O Si Si O O Si Si O O Si O O O O O O Si Si O Si Si O Si Si Si O Si O O O Si Si O O O O O Si Si O O Si Si O O O O O O Si O O O O Si O O O O Si O O O O Hf O O Hf O O O O O O O Hf O O O O O O Hf O O O O Hf O O O Hf Hf O O Hf Hf O O O O O O O O Hf O Hf O Hf Hf O Hf O Hf O Hf O Hf Hf O Hf O O Hf O Hf Hf O O Hf O Hf O O O Ta Mg Mg Ta O Mg Mg Mg O O O O O O O Mg", "tags": "1110101000100111000001001001111110110001010111110001001000010100101100101222221122111122212121221122121111222111111212221222212121112121222112111111111111111111111", "positions_angstrom": [[2.815, 5.4, 10.47], [1.446, 6.514, 13.986], [10.552, 1.358, 10.499], [10.174, 3.996, 5.488], [6.961, 1.404, 11.907], [6.128, 1.006, 5.965], [5.969, 1.167, 10.632], [4.032, 7.667, 8.589], [0.287, 7.834, 7.803], [8.171, 8.088, 8.153], [6.105, 7.952, 12.416], [9.475, 1.37, 5.879], [5.433, 10.312, 6.86], [3.258, 4.013, 9.797], [9.567, 9.281, 10.128], [9.67, 7.586, 16.473], [9.619, 8.668, 8.553], [2.504, 10.096, 7.121], [2.319, 4.42, 5.866], [2.261, 8.677, 6.319], [0.765, 8.012, 6.259], [6.996, 6.993, 10.234], [1.303, 0.606, 6.748], [10.314, 9.224, 5.648], [5.689, 5.422, 11.869], [5.412, 8.695, 6.542], [7.575, 3.194, 5.789], [2.367, 6.638, 11.356], [4.569, 8.472, 12.15], [4.645, 3.531, 10.477], [6.856, 6.558, 11.806], [9.236, 0.406, 10.381], [10.154, 4.025, 10.068], [4.936, 7.294, 7.285], [5.421, 3.839, 11.892], [0.563, 2.878, 10.824], [6.409, 2.52, 8.092], [6.594, 1.3, 9.153], [6.242, 6.45, 7.732], [2.07, 2.963, 10.193], [8.523, 5.543, 8.711], [9.867, 6.024, 16.191], [10.264, 0.127, 6.532], [8.19, 1.148, 9.372], [0.341, 3.286, 12.388], [4.271, 9.546, 13.338], [8.391, 0.641, 11.788], [1.678, 8.092, 14.075], [9.132, 2.937, 6.196], [0.816, 5.0, 6.12], [6.099, 10.469, 8.342], [2.009, 7.84, 10.325], [6.217, 2.586, 6.466], [9.75, 4.507, 8.585], [8.736, 4.893, 16.428], [9.269, 3.171, 7.8], [0.504, 5.069, 7.718], [4.152, 6.164, 6.408], [0.719, 6.55, 5.555], [4.262, 9.154, 10.709], [3.755, 4.588, 6.639], [4.731, 3.274, 13.196], [2.544, 9.824, 8.713], [3.454, 4.271, 8.202], [1.196, 6.195, 12.383], [7.463, 6.754, 8.725], [7.008, 3.088, 11.886], [6.284, 0.918, 13.27], [3.888, 0.28, 6.719], [4.923, 3.544, 6.14], [3.213, 8.644, 9.579], [9.679, 10.195, 7.995], [5.03, 9.496, 17.866], [3.933, 2.473, 21.377], [1.207, 2.465, 21.572], [5.337, 7.714, 21.867], [3.965, 0.716, 23.328], [9.217, 0.717, 23.328], [1.393, 4.04, 18.213], [10.26, 9.603, 17.709], [1.201, 5.961, 21.576], [9.211, 4.216, 23.343], [2.606, 7.437, 19.198], [2.443, 7.788, 16.534], [7.734, 9.194, 14.628], [10.797, 5.812, 17.642], [10.584, 4.212, 21.867], [3.961, 4.213, 23.338], [1.526, 0.71, 23.387], [10.604, 5.9, 14.734], [3.924, 5.959, 21.38], [3.033, 5.006, 17.452], [9.174, 5.959, 21.382], [9.134, 5.977, 19.31], [9.184, 2.475, 21.382], [1.207, 9.46, 21.568], [4.782, 0.71, 19.702], [2.624, 4.234, 19.753], [2.674, 2.464, 22.959], [9.214, 7.712, 23.332], [10.388, 7.734, 19.692], [6.772, 7.719, 23.397], [6.411, 4.165, 17.612], [0.998, 0.754, 17.38], [5.996, 0.75, 15.802], [10.417, 4.234, 19.755], [5.337, 4.216, 21.867], [7.926, 2.467, 22.964], [6.453, 9.464, 21.575], [2.122, 0.158, 15.856], [5.019, 8.569, 15.47], [8.262, 2.982, 14.366], [5.692, 4.138, 15.788], [5.488, 6.042, 17.681], [5.086, 7.662, 19.76], [1.522, 7.713, 23.392], [3.764, 9.242, 19.331], [6.777, 0.716, 23.39], [10.589, 7.71, 21.864], [6.77, 4.216, 23.396], [6.245, 0.609, 17.889], [5.343, 0.718, 21.863], [3.962, 7.712, 23.334], [7.921, 5.965, 22.967], [6.458, 2.468, 21.574], [3.922, 2.595, 19.312], [6.45, 5.967, 21.581], [8.893, 9.521, 19.226], [3.931, 9.463, 21.379], [3.949, 5.886, 19.154], [1.082, 7.991, 17.94], [2.064, 9.852, 18.493], [2.673, 9.46, 22.959], [7.928, 7.54, 19.137], [9.183, 9.463, 21.38], [8.951, 2.448, 19.268], [1.519, 4.211, 23.393], [10.594, 0.712, 21.862], [7.924, 9.464, 22.961], [10.234, 0.763, 19.699], [10.357, 2.59, 17.813], [2.67, 5.96, 22.963], [5.302, 2.464, 17.867], [3.011, 9.057, 15.167], [11.047, 3.323, 15.542], [5.203, 4.229, 19.654], [9.761, 0.874, 15.937], [6.076, 9.837, 14.528], [6.289, 7.878, 18.036], [6.029, 2.623, 14.567], [9.292, 2.709, 15.894], [8.154, 5.948, 12.469], [8.75, 4.126, 12.725], [8.996, 9.429, 16.074], [4.095, 5.345, 15.831], [7.618, 9.568, 17.574], [2.587, 5.439, 14.46], [7.926, 4.375, 19.121], [7.674, 0.8, 19.418], [2.351, 2.173, 18.118], [7.839, 2.465, 17.332], [3.598, 7.182, 12.27], [1.474, 3.811, 13.92]]}, "run_times": ["melt and quench of 2 cells with the learned potential PET-MAD, 64 runs (163 atoms): 2,509 to 5,820 s each on 4 vCPUs (AMD EPYC, Intel Xeon).", "r²SCAN relaxation, 128 runs (163 atoms): 96 to 949 s each on 16 vCPUs (AMD EPYC, Intel Xeon).", "HSE06 single point, 4 runs (163 atoms): 372 to 1,101 s each on 16 vCPUs (AMD EPYC, Intel Xeon)."]}